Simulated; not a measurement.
{"formula": "AlSiP", "space_group": "P3m1", "property": "point defect", "of": {"defect": "O on P's site", "site": ["P", "1b", "1/3", "2/3", 0.0863]}, "method": {"name": "r²SCAN supercell at one k-point, searched from several starting structures in PBEsol, corrected for its size, and set against HSE06's band edges", "program": "VASP 6.6.1, with our DFT code for the band edges and the permittivity, and pydefect 0.10.1 for the correction", "known_error": "Twenty donors' levels were 0.15 eV from measured ones on average, but the seven deeper than 0.1 eV were 0.4 off and the worst 1.4; formation energies were 0.5 eV off for Schottky and Frenkel pairs, nearly all in halides, and a like calculation of neutral oxygen vacancies was 0.8 eV off."}, "notes": ["The remaining notes are on the crystal's structure and ground state.", "The gap in r²SCAN is typically 20 to 30% too narrow, by our tests."], "caution": "Some of these results are doubtful; see the notes after them.", "values": {"host_band_gap_eV": 1.65, "stable_charges": [1, 0], "transition_levels": [{"charges": "+1/0", "above_valence_band_eV": 1.19, "below_conduction_band_eV": 0.46}], "formation_energy_with_fermi_level_at_valence_band_top_eV": {"+1": 1.4, "0": 2.58, "-1": 4.31}, "formation_energy_with_fermi_level_in_mid_gap_eV": 2.22, "growth_for_these_energies": {"favours_the_defect": "most", "chemical_potentials_from_elements_at_0_K_eV": {"O": -5.51, "P": -1.49}, "in_equilibrium_with": ["the phases into which the crystal would decompose, in its place", "elemental Al", "solid AlP from the Materials Project", "solid Al₂O₃ from the Materials Project"]}, "unpaired_electrons": {"+1": 0, "0": 1}, "capture_of_a_carrier": {"charge_before": 0, "captures": "hole", "zero_phonon_line_eV": 1.19, "relaxation_energy_eV": 0.24, "mean_phonon_energy_meV": 36, "huang_rhys_factor": null, "classical_barrier_to_nonradiative_capture_eV": 0.91, "emission_peak_if_radiative_eV": 0.94, "emission_width_at_300_K_eV": 0.28}}, "structure": {"cell": {"a": 3.865, "c": 9.527}, "sites": [["Al", "1a", 0, 0, 0], ["Al", "1b", "1/3", "2/3", 0.3331], ["Si", "1a", 0, 0, 0.7401], ["Si", "1c", "2/3", "1/3", 0.6586], ["P", "1b", "1/3", "2/3", 0.0863], ["P", "1c", "2/3", "1/3", 0.4181]], "relaxed_in": "r²SCAN", "starting_structure": "a calculated one from the Alexandria database"}, "ground_state": {"method": "r²SCAN", "program": "our DFT code", "energy_above_hull_meV_per_atom": 58, "magnetic_order": "none"}, "notes_on_the_results": {"notes": ["Charges from +1 to −1 were calculated, in a supercell of 54 atoms whose images lie 11.6 Å apart. There, at one mean-value k-point, away from Γ, VASP relaxed 13 defect structures with PBEsol, and then, with r²SCAN, the best at each charge that the defect held. A relaxation stops, often at its first step in the second functional, once it is predicted to gain under 4 meV more in the first or 8 meV in the second, and that gain is counted. One that runs out of steps may have up to 50 meV left. The size correction (after Kumagai and Oba) uses a static permittivity of 10.3 to 10.5 by axis. Of two sites it is on the one that is lowest at a charge of +1, by 0.39 eV in PBEsol. Its other charges were started only there, and on another site its levels may differ.", "Aligned by the mean electrostatic potential, HSE06's valence-band top lies 0.30 eV below r²SCAN's, and its conduction-band bottom 0.05 eV above r²SCAN's, whose gap is 1.30 eV with the supercell's settings. Unless it is said below, a deep level stays put while those edges move, so its depth changes by that edge's shift.", "No negative state was found to be stable in the gap (though the crossing (0/−1) lies only 0.07 eV inside the conduction band).", "At a charge of +1, it has 3 Al at 1.89 to 1.95 Å, where P had 4 Al at 2.35 to 2.38 Å (of which 1 Al is now 3.42 Å away), and lies 0.5 Å off the site. At a charge of 0, with one unpaired electron and 51% of the atoms' spin on one Al and one O, it has 3 Al at 1.87 to 1.93 Å, where P had 4 Al at 2.35 to 2.38 Å (of which 1 Al is now 3.22 Å away), and lies 0.6 Å off the site.", "These energies put the crystal 58 meV per atom above its competing phases of other formulas, so it is taken as level with them, which narrows the chemical potentials' range or fixes them.", "At a charge of 0 the defect can capture a hole from the valence-band top, which frees 1.19 eV. The atoms then move, by 7.5 amu^½ Å in mass-weighted distance, and give 0.24 eV to phonons, so the emission peaks at 0.94 eV. Of that relaxation, 0.03 eV is the correction for the cell's size, mostly for the ions' polarisation beyond it. The motion and its forces are only those within the cell. By the forces that set off that motion, the phonons' mean energy is 36 meV, and so the Huang–Rhys factor is 6.7. That makes the band 0.22 eV wide at half its height in the cold, and 0.28 eV at 300 K. The two states' parabolas cross 0.91 eV up, which is the classical barrier to capture without light. Any error in HSE06's gap passes into these energies. Stiff modes rule the phonons' mean energy, and far softer ones the atoms' motion, so that Huang–Rhys factor can't be trusted. In our tests in GaN, this method's emission peaks were 0.15 to 0.9 eV too low.", "O₂ is taken as no richer than at 1000 K and 1 bar, and all else is at 0 K. No growth is in equilibrium with so unstable a crystal. Its own atoms' chemical potentials are on average 0.06 eV higher than those that are used, and one element's may be many times that, which would shift the formation energies, but not the levels.", "At a charge of −1, where it isn't stable, the last carriers may be the band's own, which only so small a cell holds near the defect. Only the nearest neighbours are listed, so longer bonds may be left out."]}, "run_times": {"this_property": ["Our DFT code, r²SCAN single point (6 atoms, 72 k-points): 5 s on 4 vCPUs (AMD EPYC).", "Our DFT code, HSE06 single point with band energies (6 atoms, 144 k-points, bands at 1 k-point): 23 s on 16 vCPUs (AMD EPYC).", "Our DFT code, r²SCAN single point with band energies (6 atoms, 144 k-points, bands at 4 k-points): 4 s on 4 vCPUs (AMD EPYC).", "Our DFT code, r²SCAN DFPT Γ-point phonons, permittivity and Born charges with their ground state (6 atoms, 144 k-points, 576-point k-mesh for the density and further k-points of its own for the field's response): 17 s on 16 vCPUs (AMD EPYC).", "pydefect, finite-size charge corrections, 13 runs: 2 to 3 s each on 4 vCPUs (AMD EPYC), summing to 27 s.", "Its runs, timed or not, include those on the perfect crystal, and any on an element, but not those behind its hull of competing phases."]}}